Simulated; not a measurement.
{"formula": "La6TeSe2S3", "space_group": "C2/m", "property": "Bader charges", "method": {"name": "r²SCAN+rVV10, with Bader's analysis of the density", "program": "our DFT code", "known_error": "In our tests on over 100 crystals, our DFT code's and VASP's mean charges of an element differed by 0.01 e in the median, and by about 0.3 e at most, in perchlorates, where our DFT code's match a calculation with all the electrons."}, "notes": ["A Bader charge is not an oxidation state: in a salt it's usually smaller, and in an alloy it also counts how the atoms share the space.", "Our own script averages the atoms' charges, and gives any maximum of the density on a bond between two like atoms of a non-metal or metalloid to those atoms.", "Electrons between the atoms, as in an electride, count as an atom's unless the density has a maximum there.", "The values leave out spin–orbit coupling."], "structure": {"cell": {"a": 18.684, "b": 4.249, "c": 8.595, "beta": 104.08}, "sites": [["La", "4i", 0.1622, 0, 0.5932], ["La", "4i", 0.1758, 0, 0.0744], ["La", "4i", 0.4967, 0, 0.2741], ["Te", "2a", 0, 0, 0], ["Se", "4i", 0.3321, 0, 0.6662], ["S", "2c", 0, 0, 0.5], ["S", "4i", 0.3354, 0, 0.169]], "relaxed_in": "r²SCAN+rVV10", "starting_structure": "a calculated one from the Alexandria database"}, "values": {"mean_charges_e": {"La": 1.53, "Te": -1.38, "Se": -1.46, "S": -1.63}, "mean_basin_volumes_Å3": {"La": 23.3, "Te": 39.4, "Se": 33.6, "S": 28.1}}, "ground_state": {"method": "r²SCAN+rVV10", "program": "our DFT code", "energy_above_hull_meV_per_atom": 14, "magnetic_order": "none"}, "run_times": {"this_property": ["Our DFT code, r²SCAN+rVV10 single point with Bader charges (12 atoms, 288 k-points): 26 s on 16 vCPUs (AMD EPYC)."]}}